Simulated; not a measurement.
{"material": "amorphous Si₆₃Y₂₅Al₁₂ oxynitride with 23% N", "nominal_atomic_percent": {"Al": 4.57, "N": 14.25, "O": 47.7, "Si": 23.97, "Y": 9.51}, "how_its_cells_were_made": "The learned potential PET-MAD-S 1.6 cooled 6 melts of about 99 atoms (starting temperature 3800 to 4300 K) at 83 to 95 K/ps, with its pressure corrected to DFT's, to 45% of their starting temperature, and then to 300 K in a few ps. VASP, in r²SCAN+rVV10 without spin, then relaxed each glass's atoms and volume at 0 K. Springs kept the hot anions from pairing. So fast a quench leaves more disorder than a real glass has, and the composition may really crystallise or unmix.", "cell": "Number 3 of 6. One cell's values scatter about the glass's.", "atoms_in_the_cell": {"Al": 5, "N": 14, "O": 48, "Si": 24, "Y": 9}, "structure": {"method": "A learned potential's quench, last relaxed in r²SCAN+rVV10 by our DFT code.", "cubic_cell_side_angstrom": 10.801, "positions_angstrom": {"Al": [[2.74, 3.32, 3.49], [1.15, 8.66, 3.11], [8.07, 2.93, 1.52], [5.1, 9.15, 1.53], [5.26, 9.74, 4.23]], "N": [[6.56, 9.79, 2.86], [9.28, 10.72, 4.4], [9.66, 5.91, 9.32], [2.55, 1.53, 2.44], [6.91, 1.56, 1.04], [1.41, 10.25, 4.11], [5.06, 6.09, 9.98], [4.25, 0.46, 4.51], [8.96, 2.74, 5.02], [3.87, 5.23, 7.38], [1.28, 5.4, 8.04], [4.39, 6.31, 4.64], [6.77, 1.43, 3.8], [0.86, 8.73, 1.31]], "O": [[7.87, 1.33, 7.61], [4.8, 0.14, 1.62], [10.3, 10.43, 8.59], [10.66, 7.66, 3.77], [2.3, 2.92, 7.5], [2.23, 7.18, 3.15], [3.94, 8.44, 0.38], [2.61, 6.25, 0.33], [10.2, 0.75, 0.18], [4.23, 8.73, 3.14], [6.87, 4.72, 8.5], [7.72, 4.09, 2.82], [9.75, 5.22, 4.2], [6.09, 10.06, 7.93], [9.95, 6.44, 6.82], [5.58, 8.93, 5.65], [9.2, 3.87, 0.55], [3.04, 4.33, 1.97], [0.85, 8.11, 8.45], [2.63, 0.23, 0.02], [0.0, 9.35, 6.3], [9.89, 3.84, 7.36], [7.3, 7.16, 3.37], [0.87, 4.25, 0.72], [2.34, 1.97, 4.97], [8.9, 8.78, 1.98], [0.36, 0.88, 6.28], [6.27, 3.76, 0.06], [6.45, 8.19, 0.96], [7.6, 5.87, 0.13], [0.84, 3.42, 3.38], [4.62, 6.5, 2.0], [2.13, 10.53, 7.88], [2.93, 4.05, 9.83], [9.15, 1.9, 2.52], [7.93, 10.56, 9.71], [2.28, 7.07, 6.21], [7.9, 8.38, 6.79], [9.67, 8.86, 10.39], [5.45, 2.23, 6.19], [5.84, 1.46, 9.3], [2.33, 4.63, 4.99], [3.19, 7.44, 8.66], [4.63, 3.19, 3.83], [9.94, 6.51, 1.12], [4.26, 2.26, 0.42], [7.36, 4.9, 5.19], [5.68, 7.42, 7.73]], "Si": [[1.83, 7.02, 7.77], [2.6, 4.32, 8.24], [9.19, 5.44, 0.03], [2.41, 4.61, 0.49], [8.59, 1.38, 4.04], [3.25, 5.77, 5.76], [3.45, 1.04, 1.11], [6.42, 0.6, 2.31], [10.75, 10.5, 5.05], [8.52, 4.18, 4.27], [5.8, 2.22, 10.75], [3.8, 7.16, 3.35], [4.15, 6.81, 0.42], [7.38, 8.37, 2.28], [5.32, 1.9, 4.6], [6.98, 0.47, 8.58], [10.35, 5.28, 7.95], [6.34, 8.71, 7.01], [4.54, 6.49, 8.38], [6.5, 5.14, 9.98], [2.6, 0.68, 3.94], [10.12, 8.2, 1.08], [0.6, 10.46, 7.4], [9.52, 10.52, 10.04]], "Y": [[8.99, 7.26, 4.97], [9.44, 7.97, 8.3], [7.61, 3.34, 6.99], [0.48, 3.15, 5.68], [5.91, 5.19, 3.47], [3.5, 1.26, 6.89], [0.31, 2.23, 1.52], [2.01, 9.1, 10.2], [0.62, 5.61, 2.82]]}}, "density": {"method": "The volume that VASP's r²SCAN+rVV10 gave after the learned potential's quench.", "known_error": "It was 4% from the measured density (root mean square) in 45 oxide glasses and dense films.", "g_per_cm3": 3.39}, "thermal_conductivity": {"method": "Calculated by the harmonic theory of Allen and Feldman, in r²SCAN+rVV10 without spin, by our plane-wave PAW DFT code. That relaxed the cell's atoms again at its volume, to 0.003 eV/Å, and found its force constants by perturbation theory, at 500 eV and Γ. They were interpolated to 4×4×4 wavevectors, with the long-ranged forces of the Born charges. A mode's diffusivity sums its couplings to the others by the heat flux, and we gave that sum's delta function a Gaussian's standard deviation of 1.5 meV, which is four spacings of the lower half of the modes. The modes have Bose–Einstein statistics, and the structure is frozen at every temperature. Anharmonicity, the long free paths of sound waves, any electrons' heat and a film's interfaces are left out.", "known_error": "It usually reads low, and it failed its check on films. For about 55 bulk oxide glasses at room temperature, it gave a median 0.8 of the measured value, and 0.65 to 1.1 for eight in ten. About a quarter of those were measured as diffusivities, which we multiplied by our own heat capacities. For 19 oxide and nitride films the median was 0.8 too, but that range was 0.5 to 1.6, and it predicted the changes between one laboratory's films no better than assuming none. In–Zn and In–Ga–Zn oxides read 0.45 to 0.75, and no oxide of Hf or Zr could be checked. Other temperatures are nearly unchecked, and the cold values can be much lower still, as Si₃N₄'s was at 100 K.", "at_300_k_w_per_m_k": 0.878, "along_x_y_and_z_at_300_k_w_per_m_k": [0.886, 0.854, 0.893], "by_temperature_w_per_m_k": {"100 K": 0.407, "150 K": 0.585, "200 K": 0.713, "250 K": 0.807, "300 K": 0.878, "400 K": 0.973, "500 K": 1.03, "600 K": 1.07}}, "dielectric_response": {"method": "Perturbation theory in r²SCAN+rVV10 by our DFT code, on a shifted 2×2×2 mesh, with the ions' part from the harmonic modes at Γ. One soft mode can dominate that part in a cell.", "known_error": "These weren't themselves checked against measurements. In 356 oxide cells both constants were a median 2% above those of a method in VASP, whose static constant erred by about 25% against measured oxides. That one was 1.6 to 1.8 times too high for five of nine films with much La or Zr, and only 0.4 to 0.6 of the four highest measured constants, those of Nb₂O₅, SrTa₂O₆, LaLuO₃ and a bismuth borate.", "electronic_dielectric_constant": 3.1, "static_dielectric_constant": 8.99, "mean_born_charges_e": {"Al": 2.77, "N": -2.22, "O": -1.93, "Si": 3.19, "Y": 3.72}}, "run_times": ["r²SCAN+rVV10 relaxation, perturbation theory with a field and Allen–Feldman sums in our DFT code (100 atoms): 410 s on 16 vCPUs (AMD EPYC)."]}